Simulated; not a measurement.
{"formula": "Au3Ge4", "space_group": "C2/m", "property": "orbital make-up of the electronic states", "method": {"name": "r²SCAN, with Löwdin's projections of the states", "program": "our DFT code", "known_error": "In our tests on 61 crystals, our DFT code and VASP agreed within 0.05 eV on a centre and 1 point on a share nine times in ten, but another choice of orbitals often changes a share by 10 to 60% of itself, and typically moves a centre by 0.1 eV, or by 0.3 for an early metal's d and 0.7 for a metal's p."}, "notes": ["Our DFT code projects the states on free atoms' orbitals, made orthogonal by Löwdin's method, and our own script averages over energy, so counts and shares are approximate.", "A shell's centre is the mean energy of the middle 80% of its filled states, over all its element's atoms, and its marks are the means around their 10% and 90% points. Its count includes its share of the bonds, so a formally empty shell has one too.", "Energies are from the Fermi level, and states are counted down to −12 eV, or −17 for Ge 4s and Ge 4p. A shell may have gaps between its marks, so its centre is a mean and needn't be a level. Weight in a distant band can pull a mark far out, and the centre too.", "Densities of states are of both spins, and are converged to about 5%, except beside narrow peaks and in dips. Those at the Fermi level are averaged over about 0.1 eV, so beside a steep edge they take in its tail.", "The rest of the states lies in shells that aren't named, such as most elements' outer s, or in no orbital, as between the atoms. Most metals' empty p shells aren't projected on, so their neighbours' counts and shares take in part of that weight.", "These states are calculated without spin–orbit coupling, which would split Au 5d."], "structure": {"cell": {"a": 7.831, "b": 3.956, "c": 9.823, "beta": 112.77}, "sites": [["Au", "2a", 0, 0, 0], ["Au", "4i", 0.0245, 0, 0.3083], ["Ge", "4i", 0.2371, 0, 0.597], ["Ge", "4i", 0.3635, 0, 0.1172]], "relaxed_in": "r²SCAN", "starting_structure": "a calculated one from the Alexandria database"}, "values": {"filled_shells": {"Au 5d": {"electrons_per_atom": 9.5, "centre_eV": -5.33, "lower_mark_eV": -6.8, "upper_mark_eV": -3.6}, "Ge 4s": {"electrons_per_atom": 1.7, "centre_eV": -8.25, "lower_mark_eV": -11.2, "upper_mark_eV": -2.1}, "Ge 4p": {"electrons_per_atom": 2.6, "centre_eV": -3.71, "lower_mark_eV": -7.9, "upper_mark_eV": -0.6}}, "states_at_the_fermi_level_per_eV_per_atom": 0.32, "mean_states_per_eV_per_atom_in_ranges_from_the_fermi_level": {"−1.5 to 0 eV": 0.41, "−0.3 to 0 eV": 0.33, "0 to 0.3 eV": 0.33, "0 to 1.5 eV": 0.34}, "shares_at_the_fermi_level_percent": {"Ge 4p": 66, "Au 5d": 14, "Ge 4s": 11, "the rest": 9}, "states_at_the_fermi_level_per_eV_per_atom_of_its_element": {"Au 5d": 0.11, "Ge 4s": 0.062, "Ge 4p": 0.37}}, "ground_state": {"method": "r²SCAN", "program": "our DFT code", "energy_above_hull_meV_per_atom": 133, "magnetic_order": "none"}, "notes_on_the_results": {"notes": ["Within 1.5 eV of the Fermi level the density of states, per eV and atom and averaged over about 0.1 eV, is highest (0.49) at −1.15 eV. Within 1.5 eV of the Fermi level it is lowest (0.26) at +0.75 eV."]}, "run_times": {"this_property": ["Our DFT code, r²SCAN single point with density of states (7 atoms, 10×10×10 k-mesh, 19×19×19 k-mesh for the density of states): 54 s on 16 vCPUs (AMD EPYC)."]}}